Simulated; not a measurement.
{"formula": "DyMoO4F", "space_group": "P2_1/c", "property": "large polarons", "method": {"name": "r²SCAN, by Fröhlich's model and Feynman's solution of it, from the band masses, the Born charges and the vibrations at Γ", "program": "our DFT code", "known_error": "In our tests on six simple semiconductors and halides, the electrons' coupling lay within 20% of the value that follows from measurements in five (listed by Devreese, arXiv:cond-mat/0004497) and was half of it in CuCl (whose measured phonon we took from memory), and holes, edges of d or f bands and compounds of Pb, Bi or Po weren't tested; none of those tests used our PAW files with 4f in the core."}, "notes": ["With 4f held in the core, the band edges are those of the other electrons, and the real crystal may have a 4f level between them.", "Masses are in electron masses, at the polar phonons' energy from each band edge, and α is the Fröhlich coupling. The model leaves out short-range forces, which can trap a carrier whatever its α.", "Here k is in the reciprocal vectors of the cell that is given.", "The remaining notes are on the crystal's structure and ground state.", "Dy is calculated as trivalent, with its 4f electrons held in the core, so their moment and levels are left out. Its PAW file is pslibrary's, regenerated with an added f projector that was set by agreement with VASP.", "The gap in r²SCAN is usually too narrow, but the 4f levels that are left out, above all Pr's and Tb's, can really lie inside a wide gap, and make the real one narrower still."], "values": {"electron_frohlich_coupling": 6.13, "electron_polaron_binding_meV": null, "electron_polaron_mass_m_e": null, "hole_frohlich_coupling": 5.63, "hole_polaron_binding_meV": null, "hole_polaron_mass_m_e": null, "mean_longitudinal_polar_phonon_meV": 54}, "structure": {"cell": {"a": 5.197, "b": 12.27, "c": 6.642, "beta": 113.11}, "sites": [["Dy", "4e", 0.1386, 0.0513, 0.3003], ["Mo", "4e", 0.4221, 0.1434, 0.8707], ["O", "4e", 0.1922, 0.0655, 0.9618], ["O", "4e", 0.2627, 0.6535, 0.4064], ["O", "4e", 0.308, 0.2234, 0.2939], ["O", "4e", 0.4959, 0.0692, 0.6638], ["F", "4e", 0.0443, 0.5986, 0.9622]], "relaxed_in": "r²SCAN", "starting_structure": "a calculated one from the Materials Project"}, "ground_state": {"method": "r²SCAN", "program": "our DFT code", "energy_above_hull_meV_per_atom": 0, "magnetic_order_without_4f_moments": "none"}, "notes_on_the_results": {"notes": ["ε∞ is 3.50 and ε₀ is 9.86, and 1/ε∞ − 1/ε₀, as a mean over directions, is 0.184. The longitudinal polar modes that screen most lie between 24 and 122 meV. One mean stands for them only roughly.", "Electrons, at the zone-boundary point k = (0, 0.5, 0.5): the conductivity mass is 3.7, and α uses ⟨√m⟩² = 4.1, over 2 bands. Summed over the polar modes, α is 6.13, and with a mean phonon of 54 meV the length √(ħ/2mω) is 4.1 Å. The polaron is bound by 375 meV, and its mass is 60. With the band's anisotropy, the coupling adds to the polaron's mass, to first order, as α = 8.13 would in a round band. The bands' mixing, which is left out, would make the polaron heavier. By direction and band, the masses run from about 1.9 to 56 or more, so one mass stands for them only roughly. The polaron's binding and mass count as no value, since so strongly coupled a carrier may well trap itself and hop, which a large polaron's model doesn't describe.", "Holes, at the zone-boundary point k = (0.5, 0, 0): the conductivity mass is 3.2, and α uses ⟨√m⟩² = 3.4. Summed over the polar modes, α is 5.63, and with a mean phonon of 54 meV the length √(ħ/2mω) is 4.6 Å. The polaron is bound by 336 meV, and its mass is 27. With the band's anisotropy, the coupling adds to the polaron's mass, to first order, as α = 6.94 would in a round band. By direction and band, the masses run from about 1.8 to 18 or more, so one mass stands for them only roughly. The polaron's binding and mass count as no value, since so strongly coupled a carrier may well trap itself and hop, which a large polaron's model doesn't describe.", "Each band within 0.12 eV of an edge is calculated out to 0.4 Å⁻¹ from it, and interpolated smoothly between the calculated directions. The conductivity mass is from the carriers' mean squared speed in those bands, by Boltzmann's weights. Their kT is set to two fifths of the phonons' energy, so that a parabolic band's current would be carried at that energy.", "For the coupling and the range of masses, a band is taken as a parabola in each direction, which understates α and the polaron's mass where it flattens further out. Where it doesn't reach the phonons' energy, the parabola is fitted where it comes nearest to that, and is rough. In the coupling, a split-off band counts by its Boltzmann factor at 300 K, or is left out if it's over 0.04 eV away and flat in some direction. A polaron's mass is the conductivity mass times the factor that Feynman's whole solution gives for the ellipsoid that best fits its band."]}, "run_times": {"this_property": ["Our DFT code, r²SCAN DFPT Γ-point phonons, permittivity and Born charges with their ground state (28 atoms, 24 k-points): 14 min on 16 vCPUs (AMD EPYC).", "Our DFT code, r²SCAN single point with band energies, 2 runs (28 atoms, 24 k-points, bands at 105 k-points): 22 s each on 16 vCPUs (AMD EPYC).", "Together these used 4.0 vCPU-hours."]}}